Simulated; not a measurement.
{"formula": "La4MgIn", "space_group": "C2/m", "property": "magnetic ground state among collinear orders", "method": {"name": "r²SCAN", "program": "dft", "known_error": "On metals with no moment on V to Ni or in an f shell in our tests, it told rightly whether a magnet has a net moment or is an antiferromagnet in 4 of 7, gave moments to 7 of 18 that have no magnetic order, and made weak magnets' moments several times too large. Its competing phases and elements may have used any of our builds. Put on one zero, their energies agreed within 0.13 meV per atom in nine of ten, but about one magnetic run in fifty ended in another state."}, "notes": ["The moments are spins alone, and a site's is that within a sphere whose radius is about 0.4 of its atom's shortest bond.", "A label such as La1 counts that element's sites, in the structure's order.", "r²SCAN can give a metal moments that are too large, or that the real one lacks, and can choose the wrong order."], "caution": "Some of these results are doubtful; see the notes after them.", "values": {"magnetic_order": "ferrimagnetic", "kind_of_order_is_decided_in_this_method": false, "net_moment_μB_per_formula_unit": 0.11, "magnetisation_T": 0.007, "site_moments_μB": {"La1": -0.11, "La2": 0.12}, "spin_polarisation_at_fermi_level_percent": -4, "list_of_orders": [{"order": "weak moments", "energy_meV_per_magnetic_atom": 0}, {"order": "spins opposed in none of the La1–La2 pairs at 3.44 Å, none of the La1–La1 pairs at 3.66 Å, all of the La1–La2 pairs at 3.70 Å, none of the La2–La2 pairs at 3.72 Å and all at 5.14 Å", "energy_meV_per_magnetic_atom": 7.7}, {"order": "spins opposed in none of the La1–La2 pairs at 3.44 Å, all of the La1–La1 pairs at 3.66 Å, none of the La1–La2 pairs at 3.70 Å, all of the La2–La2 pairs at 3.72 Å and all at 5.14 Å", "energy_meV_per_magnetic_atom": 8.4}, {"order": "spins opposed in all of the La1–La2 pairs at 3.44 Å, none of the La1–La1 pairs at 3.66 Å, none of the La1–La2 pairs at 3.70 Å, none of the La2–La2 pairs at 3.72 Å and all at 5.14 Å (0.3 μB on La)", "energy_meV_per_magnetic_atom": 14.7}]}, "structure": {"cell": {"a": 11.914, "b": 4.529, "c": 7.724, "beta": 108.92}, "sites": [["La", "4i", 0.3458, 0, 0.6702], ["La", "4i", 0.3485, 0, 0.1756], ["Mg", "2a", 0, 0, 0], ["In", "2c", 0, 0, 0.5]], "relaxed_in": "r²SCAN", "starting_structure": "a calculated one from the Alexandria database"}, "ground_state": {"method": "r²SCAN", "program": "dft", "energy_above_hull_meV_per_atom": 43}, "notes_on_the_results": {"notes": ["By their coarse meshes of k-points, the list's energies can be several meV off.", "The polarisation is averaged over about 0.1 eV, and is negative since it favours the minority spin.", "The magnetic order is undecided, since a rougher run with opposed spins, which are slight within the atomic spheres, ended near or below parallel spins and wasn't followed up. The values are for the lowest of the other states. Spins are opposed in all of the La1–La2 pairs at 3.44 Å and in none of the La1–La1 pairs at 3.66 Å.", "No state is clearly lower than this one, of those found from 26 collinear starts. The list's distances and energies, per La, are from rougher runs with fewer k-points, on the structure relaxed from parallel spins. With the two compared states relaxed and with the full k-points, the best other state whose large spins aren't parallel (spins opposed in none of the La1–La2 pairs at 3.44 Å, none of La1–La1 at 3.66 Å, all of La1–La2 at 3.70 Å, none of La2–La2 at 3.72 Å and all at 5.14 Å) lies 6.7 meV per La higher. The list leaves out further states, from +10.3 up. One rougher run, whose opposed spins are slight within the atomic spheres, ended 1.0 meV per La above parallel spins, and isn't counted among the other states. So parallel spins may lead by less or not at all."]}}